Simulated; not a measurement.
{"formula": "Na4Tl3AgO8", "space_group": "C2/m", "property": "orbital make-up of the electronic states", "method": {"name": "r²SCAN, with Löwdin's projections of the states", "program": "our DFT code", "known_error": "In our tests on 61 crystals, our DFT code and VASP agreed within 0.05 eV on a centre and 1 point on a share nine times in ten, but another choice of orbitals often changes a share by 10 to 60% of itself, and typically moves a centre by 0.1 eV, or by 0.3 for an early metal's d and 0.7 for a metal's p."}, "notes": ["Our DFT code projects the states on free atoms' orbitals, made orthogonal by Löwdin's method, and our own script averages over energy, so counts and shares are approximate.", "A shell's centre is the mean energy of the middle 80% of its filled states, over all its element's atoms, and its marks are the means around their 10% and 90% points. Its count includes its share of the bonds, so a formally empty shell has one too.", "What a shell has below the lowest energy that is counted, as in the 2s bands of N, O and F, is left out, so its count can be short.", "Energies are from the valence-band top, and states are counted down to −12 eV, or −17 for Tl 6s. A shell may have gaps between its marks, so its centre is a mean and needn't be a level. Weight in a distant band can pull a mark far out, and the centre too.", "The shares of the highest filled and the lowest empty state are means over any states that are degenerate with them. Those within 0.3 eV can differ, since a flatter band nearby can outweigh that state.", "The rest of the states lies in shells that aren't named, such as most elements' outer s, or in no orbital, as between the atoms. Most metals' empty p shells aren't projected on, so their neighbours' counts and shares take in part of that weight.", "These states are calculated without spin–orbit coupling, which would split Tl 6p.", "The remaining notes are on the crystal's structure and ground state.", "In our tests on oxides and fluorides of Cu or Ag that is beyond divalent, the gap in r²SCAN was typically 45 to 65% narrower than HSE06's, which may itself be too wide."], "structure": {"cell": {"a": 11.907, "b": 6.516, "c": 6.558, "beta": 122.93}, "sites": [["Na", "2a", 0, 0, 0], ["Na", "2b", 0, 0.5, 0], ["Na", "4f", 0.25, 0.25, 0.5], ["Tl", "2c", 0, 0, 0.5], ["Tl", "4e", 0.25, 0.25, 0], ["Ag", "2d", 0, 0.5, 0.5], ["O", "4i", 0.2248, 0, 0.1976], ["O", "4i", 0.2339, 0, 0.7409], ["O", "8j", 0.0067, 0.2755, 0.7237]], "relaxed_in": "r²SCAN", "starting_structure": "a calculated one from the Alexandria database"}, "values": {"filled_shells": {"Tl 6s": {"electrons_per_atom": 0.8, "centre_eV": -5.05, "lower_mark_eV": -5.8, "upper_mark_eV": -3.6}, "Tl 6p": {"electrons_per_atom": 0.7, "centre_eV": -2.75, "lower_mark_eV": -5.2, "upper_mark_eV": -1.4}, "Ag 4d": {"electrons_per_atom": 9.1, "centre_eV": -3.96, "lower_mark_eV": -5.5, "upper_mark_eV": -1.2}, "O 2p": {"electrons_per_atom": 5.0, "centre_eV": -1.88, "lower_mark_eV": -4.9, "upper_mark_eV": -0.4}}, "shares_within_0.3_eV_of_the_valence_band_top_percent": {"O 2p": 87, "Ag 4d": 6, "the rest": 6}, "shares_within_0.3_eV_of_the_conduction_band_bottom_percent": {"O 2p": 57, "Ag 4d": 32, "Tl 6p": 3, "the rest": 7}, "shares_of_the_highest_filled_state_percent": {"O 2p": 92, "the rest": 8}, "shares_of_the_lowest_empty_state_percent": {"O 2p": 54, "Ag 4d": 32, "Tl 6p": 4, "the rest": 9}}, "ground_state": {"method": "r²SCAN", "program": "our DFT code", "energy_above_hull_meV_per_atom": 28, "magnetic_order": "none"}, "run_times": {"this_property": ["Our DFT code, r²SCAN single point with density of states (16 atoms, 5×5×5 k-mesh, 1,210-point k-mesh for the density of states): 57 s on 16 vCPUs (Intel Xeon)."]}}